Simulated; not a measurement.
{"property": "XPS core-level shifts at a defect", "host": "4H-SiC", "formula": "SiC", "space_group": "P6_3mc", "defect": "B on a site of C next to B on a site of C", "symbol": "B_C–B_C(0)", "charge": 0, "series": ["Core-level shifts of the host's atoms around a guest on a site of C next to B on a site of C in 4H-SiC"], "method": "Every value is calculated by DFT, and not measured, in the plane-wave PAW program VASP 6.6.1. The cell has 160 sites, on a lattice from r²SCAN in our DFT code, with one mean-value k-point, a cutoff of 410 eV and the PAW files B_GW, C and Si_GW. The start is the lowest state of this charge in an earlier search of many sites, shapes and spins, in r²SCAN and HSE06. Its relaxation is in the meta-GGA r²SCAN, as a closed shell. That state's bonds, charges and core levels are used to choose at most three atoms, within 5.5 Å of the defect. On that structure, r²SCAN, the screened hybrid HSE06 and the GGA PBEsol give each one's binding energy as the difference of two total energies (ΔSCF), without and with a whole core hole. Its electron leaves the cell, the valence electrons relax, and the atoms and the other core electrons are held. The hole has no spin, and there is no spin–orbit coupling. Such an energy holds a constant of the PAW file, so only its shift is given, from a reference in the same supercell. Our own code aligns each cell with the perfect one by its far atoms' core levels, and takes out the potential of a charged defect's images, as Kumagai and Oba's point charges (Phys. Rev. B 89, 195205) in the crystal's calculated static permittivity. Bader charges are from critic2, with the smooth valence density summed in the whole density's basins, so they can differ from all-electron ones. The warm-ups start from neutral atoms' density, which in a charged cell draws a harmless warning from VASP's mixer (BRMIX).", "definitions": "A positive shift is to a higher binding energy. It's that between two peaks of one sample, with one Fermi level, in the limit of few defects. A defect that moves the Fermi level also moves all the peaks together, which isn't counted. A charged defect's own potential is counted, with no screening by free carriers or by a nearby defect of the other sign. The initial-state part is from the Kohn–Sham core level in the ground state, and the screening part is the rest, which is negative where the electrons screen the hole better than at the reference. The final state is the one that an SCF with a closed shell reached, and there are no satellites, widths or intensities. Few atoms lie beside a dilute defect, so a shift doesn't show that its peak could be seen. A small v is a vacancy.", "lab_check": "This method missed its lab check, whose mark was a mean miss of 25%. On 36 shifts of a host's atom with one or two known bonds changed, r²SCAN's mean miss was 0.63 eV, or 56% of the measured shifts' mean size (59% in HSE06 and 52% in PBEsol). Of the 34 that were measured at 0.3 eV or more, it gave 33 the right sign and 1 almost no shift, but it gave the smaller shift of Si–H in silicon the wrong sign. All are lines of O, C, Si, Ge or As, so no metal's line was checked, and none was measured at a lone defect in a bulk crystal. They are of the same bond at a surface, at an interface or in a film, where its strain, screening and charge differ. Our shift was too large in 13 of the 14 where our defect was charged (mostly O–H), and too small in 15 of the 22 where it was neutral. On 6 shifts between two forms of a guest, mostly in heavily doped or implanted samples, r²SCAN's mean miss was 2.55 eV (89%), with every sign right. Most of that miss is from two shifts in SiO₂ between forms of opposite charge, which it made about 2.5 times too large.", "known_error": "In our tests in r²SCAN, a cell about twice as large moved 35 shifts at 16 charged defects by a mean 0.02 eV (1.5% of their mean size) and at most 0.08, and 12 shifts at 6 neutral ones by a mean 0.04 eV (6%) and at most 0.15, at a deep defect in silicon. A cutoff of 600 eV with harder PAW files for the light elements moved 20 shifts by a mean 0.01 eV (0.7%). Like atoms' core levels in the perfect cells differ by up to 0.04 eV, and mostly by under 0.01, so a shift of under 0.1 eV means little. Searching 61 defects again, with three times the random moves, found a lower state at 7 of their 183 stable charges (4%).", "notes": ["In our test on one pair of gas molecules, the frozen core of this PAW file for B made the B 1s shift 7% larger than all-electron ΔSCF's in PySCF.", "In our tests on a few gas molecules, the frozen core of this PAW file for Si made Si 2p shifts about 10% larger than all-electron ΔSCF's in PySCF with bonds to F or Cl, and about 20% with bonds to O."], "lines": [{"line": "B 1s", "atom": "B1", "which": "the defect's own B", "neighbours_in_r²SCAN": "4 Si at 1.93 to 2.05 Å", "Bader_charge_in_r²SCAN_e": -2.13, "against": "the line of B_Si(-1) in the same crystal", "no_value": {"r²SCAN": "With the core hole, the far atoms feel about half of the usual charge or less, by a rough test of ours. So unless a filled defect level is only polarised, the valence band may have given the defect much of an electron, leaving a hole spread over the cell, whose energy this cell can't give."}}, {"line": "Si 2p", "atom": "Si7", "which": "the Si whose bonds the defect changes most, or one of several such, which is on or near a site of its own, 2.0 Å from the nearest part of the defect", "neighbours_in_r²SCAN": "2 C at 1.84 to 1.85 Å and 2 B at 1.97 to 1.98 Å", "Bader_charge_in_r²SCAN_e": 2.27, "against": "the line of Si on the same kind of site in the perfect crystal", "note": "With the hole the far atoms feel only part of the charge that they do of a hole in the perfect crystal (62% in PBEsol). So some charge may have fallen towards that hole, or another final state may lie close by, and this shift is less sure.", "shift_eV": {"r²SCAN": -0.75, "HSE06": -0.59, "PBEsol": -0.71}, "shift_from_the_mean_line_of_all_its_sites_eV": {"r²SCAN": -0.73, "HSE06": -0.57, "PBEsol": -0.69}, "agreement_between_methods": "The three methods agree on the sign. They span 0.16 eV, or 23% of their mean size.", "parts_in_r²SCAN_eV": {"initial_state": -0.33, "screening": -0.42}, "alignment_and_images_included_in_r²SCAN_eV": -0.03, "reference_sites_in_r²SCAN": [{"share": 0.5, "neighbours": "4 C at 1.88 to 1.89 Å", "Bader_charge_e": 2.74, "shift_from_the_mean_eV": -0.02}, {"is_this_atom's": true, "share": 0.5, "neighbours": "4 C at 1.89 to 1.90 Å", "Bader_charge_e": 2.73, "shift_from_the_mean_eV": 0.02}]}, {"line": "C 1s", "atom": "C18", "which": "of the C at and around the defect, the one with the largest initial-state shift, which is on or near a site of its own, 3.2 Å from the nearest part of the defect", "neighbours_in_r²SCAN": "4 Si at 1.89 to 1.91 Å", "Bader_charge_in_r²SCAN_e": -2.67, "against": "the line of C on the same kind of site in the perfect crystal", "shift_eV": {"r²SCAN": 0.12, "HSE06": 0.15, "PBEsol": 0.11}, "shift_from_the_mean_line_of_all_its_sites_eV": {"r²SCAN": 0.15, "HSE06": 0.18, "PBEsol": 0.14}, "agreement_between_methods": "The three methods agree on the sign. They span 0.04 eV, or 32% of their mean size.", "parts_in_r²SCAN_eV": {"initial_state": 0.3, "screening": -0.18}, "alignment_and_images_included_in_r²SCAN_eV": -0.03, "reference_sites_in_r²SCAN": [{"share": 0.5, "neighbours": "4 Si at 1.88 to 1.90 Å", "Bader_charge_e": -2.73, "shift_from_the_mean_eV": -0.03}, {"is_this_atom's": true, "share": 0.5, "neighbours": "4 Si at 1.89 Å", "Bader_charge_e": -2.73, "shift_from_the_mean_eV": 0.03}]}], "structure_in_r²SCAN": {"shape": "One B lies on a 4-fold site of C, with 4 Si at 1.93 to 2.05 Å. One B lies on a 4-fold site of C, with 4 Si at 1.93 to 2.05 Å. Those two atoms are 2.80 Å apart. The site of C that holds B is of kind 2 of 2, which has 4 Si at 1.89 Å in the perfect crystal. The site of C that holds B is of kind 2 of 2, which has 4 Si at 1.89 Å in the perfect crystal.", "largest_force_eV_per_Å": 0.01, "triplet_above_the_closed_shell_at_this_structure_and_k_point_eV": 0.71, "nearest_and_most_shifted_atoms": {"columns": "atom, x, y and z (Å from the defect's middle), Bader charge (e), and initial-state shift (eV; B 1s, C 1s and Si 2p) from its own site in the perfect crystal, or for one of the defect's own atoms from its reference", "rows": ["B1 -0.703 -1.211 -0.002 -2.13 -1.64", "B2 0.703 1.211 0.002 -2.14 -1.63", "Si3 0.797 -2.194 0.702 +2.59 -0.61", "Si4 2.317 0.418 0.705 +2.58 -0.58", "Si5 0.708 1.339 -1.927 +2.61 -0.60", "Si6 -0.808 -1.280 -1.931 +2.61 -0.60", "Si7 -0.981 0.574 0.806 +2.27 -0.33", "Si8 -2.394 -2.121 0.705 +2.47 +0.08", "Si9 0.655 3.132 0.713 +2.47 +0.10", "C10 2.343 -1.347 0.042 -2.72 -0.19", "C11 0.748 -0.430 -2.559 -2.72 -0.23", "C12 0.738 -3.971 0.043 -2.72 -0.05", "C13 -2.374 -0.395 -2.507 -2.73 -0.09", "C14 2.264 2.250 -2.494 -2.73 -0.07", "C15 -0.838 2.256 -2.506 -2.73 -0.10", "C16 -0.815 -3.079 -2.504 -2.73 -0.08", "C17 -2.333 -3.913 0.036 -2.67 +0.29", "C18 2.231 3.982 0.044 -2.67 +0.30"]}, "references": {"B_Si(-1)": "One B lies on a 4-fold site of Si, with 4 C at 1.77 to 1.78 Å. The site of Si that holds B is of kind 2 of 2, which has 4 C at 1.89 to 1.90 Å in the perfect crystal."}, "primitive_cell_Å": ["3.0779 0.0000 0.0000", "-1.5390 2.6655 0.0000", "0.0000 0.0000 10.0772"], "supercell_matrix": [[0, 4, 0], [2, -1, -1], [-5, -2, 0]], "nearest_image_Å": 12.3}, "run_times": ["r²SCAN relaxation in VASP, with core levels and a triplet's single point, 2 runs (160 atoms): 277 to 405 s each on 16 vCPUs (AMD EPYC).", "r²SCAN relaxation of the perfect cell in VASP, with core levels and Bader charges (160 atoms): 369 s on 16 vCPUs (AMD EPYC).", "r²SCAN single point in VASP, and its Bader charges in critic2, 3 runs (160 atoms): 228 to 286 s each on 16 vCPUs (AMD EPYC, Intel Xeon).", "r²SCAN single points without a core hole and with each, in VASP, from a semilocal warm-up, 4 runs (160 atoms): 338 to 752 s each on 16 vCPUs (AMD EPYC, Intel Xeon).", "HSE06 single point without a core hole, in VASP, from a semilocal warm-up, 2 runs (160 atoms): 483 to 651 s each on 16 vCPUs (AMD EPYC).", "HSE06 single point with a core hole, in VASP, from a semilocal warm-up, 6 runs (160 atoms): 397 to 755 s each on 16 vCPUs (AMD EPYC, Intel Xeon).", "PBEsol single points without a core hole and with each, in VASP, from a semilocal warm-up, 3 runs (160 atoms): 191 to 574 s each on 16 vCPUs (AMD EPYC, Intel Xeon).", "PBEsol single point without a core hole, in VASP, from a semilocal warm-up (160 atoms): 72 s on 16 vCPUs (AMD EPYC)."]}